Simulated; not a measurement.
{"formula": "AlCm3S6", "space_group": "Cmc2_1", "property": "relaxed structure and formation energy", "method": {"name": "r²SCAN", "program": "dft", "known_error": "On compounds of Pa to Cm in our tests, with or without rVV10, it missed over 50 measured formation enthalpies by 0.07 to 0.08 eV per atom and 147 volumes by 2.2% on average."}, "notes": ["DFT took every step of the relaxation. No distortion of lower symmetry was looked for, except any that an order of spins or orbitals brings, so the crystal may be unstable against one.", "The values with spin–orbit coupling rest on a further run, with no atom moved and the spins started along c. All the others leave it out. With Pa to Cm we haven't tested the coupling's effect on the formation energy against measurement, and it can differ much between functionals and between programs.", "The hull is built from a list of measured and predicted phases of these elements, in the same method. Most of those were relaxed by a learned potential and then loosely by DFT, which in a few left the potential's cell as it was.", "In our tests the cohesive energies of Th to Cm missed by up to 1 eV per atom.", "The density takes Cm's mass number as 247.", "A label such as Cm1 counts that element's sites, in the structure's order.", "Our list of phases has no other structure of this formula, so none was compared.", "Nearly all the compounds of Cm from which the hull is built are copies of like elements' compounds, so a missing competing phase is likelier than usual.", "Curium has no stable isotope, so this crystal is radioactive.", "Its gap is called direct or indirect in the zone of the magnetic cell, which is twice as large as the crystal's primitive cell and folds its bands.", "The gap in r²SCAN is typically 20 to 30% too narrow, by our tests.", "r²SCAN can choose the wrong magnetic order, or give one to a crystal that really has none."], "values": {"formation_energy_eV_per_atom": -2.034, "energy_above_hull_meV_per_atom": 0, "cohesive_energy_eV_per_atom": 5.3, "band_gap_eV": 2.41, "gap_is_direct": true, "least_direct_gap_eV": 2.41, "density_g_per_cm3": 6.63, "volume_Å3_per_atom": 24.06, "magnetic_order": "antiferromagnetic", "kind_of_order_is_decided_in_this_method": true, "net_moment_μB_per_formula_unit": 0.0, "formation_energy_with_spin_orbit_eV_per_atom": -2.014, "band_gap_with_spin_orbit_eV": 2.32, "dimensions_of_bonding": 3, "is_polar": true, "nearest_neighbours_Å": {"Al–S": 2.25, "Cm–S": 2.72}, "neighbours": {"Al": "4 S (3 at 2.25 and 1 at 2.28 Å) [AlS₄ tetrahedron, angles 100 to 119°]", "Cm1 and Cm2": "7 S at 2.72 to 3.07 Å", "S1": "1 Al at 2.28 Å and 4 Cm (2 at 3.02 and 2 at 3.03 Å)", "S2 and S3": "1 Al at 2.25 Å and 3 Cm at 2.82 to 3.07 Å", "S4": "4 Cm at 2.72 to 2.82 Å"}, "shortest_distances_of_other_pairs_Å": {"Al–Cm": 3.66}, "lowest_mixture_of_other_formulas": [{"formula": "Al5Cm9S21", "space_group": "R3", "share_of_atoms": 0.7, "formation_energy_eV_per_atom": -1.927, "structure_is_by_analogy": true}, {"formula": "Cm2S3", "space_group": "Pnma", "share_of_atoms": 0.3, "formation_energy_eV_per_atom": -2.266, "structure_is_by_analogy": true}], "energy_above_that_mixture_meV_per_atom": -6}, "structure": {"cell": {"a": 10.878, "b": 13.503, "c": 6.552}, "sites": [["Al", "4a", 0, 0.199, 0], ["Cm", "4a", 0, 0.399, 0.3769], ["Cm", "8b", 0.1845, 0.1008, 0.4581], ["S", "4a", 0, 0.0427, 0.1331], ["S", "4a", 0, 0.217, 0.6586], ["S", "8b", 0.1623, 0.2642, 0.1661], ["S", "8b", 0.1619, 0.4735, 0.6678]], "relaxed_in": "r²SCAN", "before_relaxation": {"source": "a guess, made by putting other elements into another crystal's structure, with its cell estimated from like compounds, by learned potentials and a fit to DFT's volumes", "space_group": "Cmc2_1", "cell": {"a": 10.898, "b": 13.525, "c": 6.548}, "sites": [["Al", "4a", 0, 0.1988, 0], ["Cm", "4a", 0, 0.3995, 0.3737], ["Cm", "8b", 0.1844, 0.1006, 0.4588], ["S", "4a", 0, 0.0422, 0.1348], ["S", "4a", 0, 0.2167, 0.6572], ["S", "8b", 0.1625, 0.2639, 0.1668], ["S", "8b", 0.1619, 0.4737, 0.6664]]}}, "notes_on_the_results": {"notes": ["Through its 4 S, Al shares edges with 3 Cm, and corners with 7 Cm. Through its 7 S, Cm1 shares edges with 1 Al and 8 Cm, and corners with 1 Al and 2 Cm. Through its 7 S, Cm2 shares a face with 1 Cm, edges with 1 Al and 5 Cm, and corners with 3 Al and 5 Cm.", "The formation energy is relative to fcc Al, antiferromagnetic distorted double hcp Cm and orthorhombic S₈.", "The relaxed crystal is itself among the listed phases, one built by analogy with a form of Sm₃AlS₆."]}, "run_times": {"relaxation_and_ground_state": ["r²SCAN single point, 8 runs (spin-polarised): from 27 s (20 atoms, 16 k-points, light settings) to 3.1 min (40 atoms, 8 k-points, light settings) on 4 vCPUs, summing to 11 min.", "r²SCAN single point, 17 runs (spin-polarised): from 12 s (20 atoms, 3×3×3 k-mesh, light settings) to 66 s (20 atoms, 96 k-points) on 16 vCPUs, summing to 9.7 min.", "r²SCAN relaxation (20 atoms, 24 k-points, spin-polarised, 6 steps): 51 s on 16 vCPUs (AMD EPYC).", "r²SCAN single point with band energies, 3 runs (40 atoms, spin-polarised): from 2.3 min (48 k-points, bands at 4 k-points) to 4.6 min (48 k-points, bands at 39 k-points) on 16 vCPUs, summing to 9.6 min.", "r²SCAN+SOC single point with band energies (40 atoms, 12 k-points, bands at 11 k-points): 32 min on 16 vCPUs (Intel Xeon).", "Together these used 15 vCPU-hours."]}}